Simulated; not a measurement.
{"formula": "ScCo5Ga7", "space_group": "Imm2", "property": "magnetic moments under pressure", "method": {"name": "r²SCAN, from cells of slightly less and more volume with the shape and atoms relaxed, at 0 K", "program": "dft", "known_error": "In our tests of r²SCAN on three strongly magnetic metals, the net moment's fall with pressure was within 12% of the measured one in two of them, but three times too small in YFe₂, and in 29 crystals whose d ln m/d ln V was 1 or more, another meta-GGA found no magnetic order in half, and typically differed by a factor of two in the rest."}, "notes": ["The remaining notes are on the crystal's structure and ground state.", "r²SCAN puts the magnetic metals Cr, Fe and Co too low in energy beside many of their compounds, so one that has been made can seem unstable, most of all where that element is among its competing phases.", "r²SCAN can give a metal moments that are too large, or that the real one lacks, and can choose the wrong order."], "structure": {"cell": {"a": 4.891, "b": 8.593, "c": 8.388}, "sites": [["Sc", "2a", 0, 0, 0], ["Co", "2b", 0, 0.5, 0.2728], ["Co", "8e", 0.2448, 0.2567, 0.7523], ["Ga", "2a", 0, 0, 0.3512], ["Ga", "2a", 0, 0, 0.6676], ["Ga", "2b", 0, 0.5, 0.7311], ["Ga", "4d", 0, 0.3068, 0.4922], ["Ga", "4d", 0, 0.3422, 0.0162]], "relaxed_in": "r²SCAN", "starting_structure": "a calculated one from the Alexandria database"}, "values": {"log_moment_slope_with_log_volume": 1.45, "hydrostatic_bulk_modulus_GPa": 136}, "ground_state": {"method": "r²SCAN", "program": "dft", "energy_above_hull_meV_per_atom": 44, "magnetic_order": "ferromagnetic"}, "notes_on_the_results": {"notes": ["With 2% less and more volume (steps of 0.02 in ln V), and the shape and atoms relaxed, in the same magnetic order, the pressure changes by +2.83 and −2.59 GPa, which is a bulk modulus of 136 GPa. Each 1% of volume changes a by 0.32%, b by 0.34% and c by 0.33%.", "The integral of the spin density's size, which is 0.61 μB per atom, changes by −3.02% when squeezed and by +2.76% when stretched, so d ln m/d ln V is 1.45. The net moment changes by −0.152 and +0.132 μB per formula unit."]}, "run_times": {"this_property": ["r²SCAN relaxation in a fixed cell, 6 runs (13 atoms, 500 k-points, spin-polarised): from 52 s to 3.1 min (both of those: 3 steps) on 16 vCPUs, summing to 12 min."]}}